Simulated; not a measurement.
{"formula": "La7Nb3W4O30", "space_group": "P-1", "property": "electric field gradients and quadrupole couplings", "method": {"name": "r²SCAN", "program": "dft", "known_error": "In our tests on 74 crystals, 83 quadrupole couplings of various elements lay typically 10% from the measured ones, and within 25% four times in five, though small ones can be far off."}, "notes": ["The gradients are for atoms at rest. Vzz is the tensor's principal value of largest size. A coupling is the size of eQVzz/h, for the isotope's tabulated quadrupole moment Q (Stone, IAEA, INDC(NDS)-0833, 2021). A site's number counts its element's sites in the structure's order.", "Spin–orbit coupling is left out, which can move the gradients at and beside W. In our tests it moved some heavy elements' by next to nothing, and Bi's in Bi₂Se₃ by over half.", "We haven't compared a gradient at W1 and W2 with measurement, so the known error doesn't cover it.", "The remaining notes are on the crystal's structure and ground state.", "In a wide-gap oxide of Ti, V, Nb, Ta, Mo or W, the gap in r²SCAN is typically 0 to 15% below the measured edge of absorption, by our tests."], "caution": "Some of these results are doubtful; see the notes after them.", "structure": {"cell": {"a": 6.874, "b": 10.116, "c": 10.171, "alpha": 115.14, "beta": 103.41, "gamma": 102.55}, "sites": [["La", "1a", 0, 0, 0], ["La", "2i", 0.1194, 0.7579, 0.5726], ["La", "2i", 0.3576, 0.8048, 0.2343], ["La", "2i", 0.4497, 0.575, 0.8089], ["Nb", "1d", 0.5, 0, 0], ["Nb", "2i", 0.0243, 0.3884, 0.1735], ["W", "2i", 0.1475, 0.1708, 0.7878], ["W", "2i", 0.3578, 0.211, 0.3798], ["O", "2i", 0.0135, 0.2228, 0.9389], ["O", "2i", 0.0387, 0.5138, 0.6501], ["O", "2i", 0.0506, 0.802, 0.3397], ["O", "2i", 0.0693, 0.0567, 0.2825], ["O", "2i", 0.2153, 0.2765, 0.2245], ["O", "2i", 0.22, 0.6142, 0.958], ["O", "2i", 0.2231, 0.8257, 0.857], ["O", "2i", 0.2566, 0.0444, 0.6597], ["O", "2i", 0.265, 0.5454, 0.2101], ["O", "2i", 0.2889, 0.3352, 0.5363], ["O", "2i", 0.356, 0.1404, 0.9625], ["O", "2i", 0.3696, 0.3472, 0.8633], ["O", "2i", 0.3885, 0.0354, 0.1733], ["O", "2i", 0.4012, 0.657, 0.6087], ["O", "2i", 0.4958, 0.8706, 0.5239]], "relaxed_in": "r²SCAN", "starting_structure": "a calculated one from the Materials Project"}, "values": {"sites": {"La1": {"Vzz_1e21_V_per_m2": 11.9, "asymmetry": 0.35, "isotope": "139La", "quadrupole_coupling_size_MHz": 59.2, "highest_NQR_line_MHz": 12.5}, "La2": {"Vzz_1e21_V_per_m2": 12.2, "asymmetry": 0.56, "isotope": "139La", "quadrupole_coupling_size_MHz": 61.0, "highest_NQR_line_MHz": 12.6}, "La3": {"Vzz_1e21_V_per_m2": -9.81, "asymmetry": 0.97, "isotope": "139La", "quadrupole_coupling_size_MHz": 48.8, "highest_NQR_line_MHz": 9.41}, "La4": {"Vzz_1e21_V_per_m2": -10.1, "asymmetry": 0.57, "isotope": "139La", "quadrupole_coupling_size_MHz": 50.4, "highest_NQR_line_MHz": 10.4}, "Nb1": {"Vzz_1e21_V_per_m2": -6.5, "asymmetry": 0.52, "Vzz_axis": "at 29° to its shortest bond (to O)", "isotope": "93Nb", "quadrupole_coupling_size_MHz": 50.3, "highest_NQR_line_MHz": 8.19}, "Nb2": {"Vzz_1e21_V_per_m2": -12.3, "asymmetry": 0.28, "Vzz_axis": "at 70° to its shortest bond (to O)", "isotope": "93Nb", "quadrupole_coupling_size_MHz": 95.2, "highest_NQR_line_MHz": 15.8}, "W1": {"Vzz_1e21_V_per_m2": -33.0, "asymmetry": 0.24}, "W2": {"Vzz_1e21_V_per_m2": -24.0, "asymmetry": 0.83}, "O1": {"Vzz_1e21_V_per_m2": 3.8, "asymmetry": 0.33, "isotope": "17O", "quadrupole_coupling_size_MHz": 2.35, "highest_NQR_line_MHz": 0.691}, "O2": {"Vzz_1e21_V_per_m2": 2.06, "asymmetry": 0.93, "isotope": "17O", "quadrupole_coupling_size_MHz": 1.28, "highest_NQR_line_MHz": 0.342}, "O3": {"Vzz_1e21_V_per_m2": -0.93, "asymmetry": 0.74, "isotope": "17O", "quadrupole_coupling_size_MHz": 0.573, "highest_NQR_line_MHz": 0.158}, "O4": {"Vzz_1e21_V_per_m2": 4.63, "asymmetry": 0.23, "isotope": "17O", "quadrupole_coupling_size_MHz": 2.87, "highest_NQR_line_MHz": 0.852}, "O5": {"Vzz_1e21_V_per_m2": 4.02, "asymmetry": 0.37, "isotope": "17O", "quadrupole_coupling_size_MHz": 2.49, "highest_NQR_line_MHz": 0.728}, "O6": {"Vzz_1e21_V_per_m2": -0.72, "asymmetry": 0.61, "isotope": "17O", "quadrupole_coupling_size_MHz": 0.444, "highest_NQR_line_MHz": 0.125}, "O7": {"Vzz_1e21_V_per_m2": -1.66, "asymmetry": 0.87, "isotope": "17O", "quadrupole_coupling_size_MHz": 1.03, "highest_NQR_line_MHz": 0.278}, "O8": {"Vzz_1e21_V_per_m2": -1.81, "asymmetry": 0.9, "isotope": "17O", "quadrupole_coupling_size_MHz": 1.12, "highest_NQR_line_MHz": 0.301}, "O9": {"Vzz_1e21_V_per_m2": 1.21, "asymmetry": 0.45, "isotope": "17O", "quadrupole_coupling_size_MHz": 0.746, "highest_NQR_line_MHz": 0.216}, "O10": {"Vzz_1e21_V_per_m2": 0.78, "asymmetry": 0.94, "isotope": "17O", "quadrupole_coupling_size_MHz": 0.48, "highest_NQR_line_MHz": 0.128}, "O11": {"Vzz_1e21_V_per_m2": 3.16, "asymmetry": 0.65, "isotope": "17O", "quadrupole_coupling_size_MHz": 1.96, "highest_NQR_line_MHz": 0.548}, "O12": {"Vzz_1e21_V_per_m2": 1.61, "asymmetry": 0.87, "isotope": "17O", "quadrupole_coupling_size_MHz": 0.997, "highest_NQR_line_MHz": 0.269}, "O13": {"Vzz_1e21_V_per_m2": 3.16, "asymmetry": 0.55, "isotope": "17O", "quadrupole_coupling_size_MHz": 1.95, "highest_NQR_line_MHz": 0.557}, "O14": {"Vzz_1e21_V_per_m2": -1.63, "asymmetry": 0.87, "isotope": "17O", "quadrupole_coupling_size_MHz": 1.01, "highest_NQR_line_MHz": 0.272}, "O15": {"Vzz_1e21_V_per_m2": -2.45, "asymmetry": 0.81, "isotope": "17O", "quadrupole_coupling_size_MHz": 1.51, "highest_NQR_line_MHz": 0.414}}}, "ground_state": {"method": "r²SCAN", "program": "dft", "energy_above_hull_meV_per_atom": 2, "magnetic_order": "none"}, "notes_on_the_results": {"notes": ["By Löwdin's projections, Nb1's d orbitals hold 3.04 electrons, and dxy + dx²−y² − (dxz + dyz)/2 − dz² is −0.06, with z along the axis of Vzz; Nb2's d orbitals hold 3.10 electrons, and dxy + dx²−y² − (dxz + dyz)/2 − dz² is −0.07, with z along the axis of Vzz. These counts move charge from anions to cations, so they compare only between sites with like neighbours, and to about 0.03 electron. A positive imbalance makes Vzz more positive, but uneven p orbitals, which aren't counted, often outweigh it.", "Where the asymmetry is near 1, Vzz's sign and axis say little."]}, "run_times": {"this_property": ["r²SCAN single point with electric field gradients (44 atoms, 96 k-points): 41 s on 16 vCPUs (AMD EPYC).", "r²SCAN single point (44 atoms, 96 k-points): 72 s on 16 vCPUs (AMD EPYC).", "Together these used 30 vCPU-minutes."]}}